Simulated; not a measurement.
{"formula": "Sc4ZnGa", "space_group": "P2_1/m", "property": "relaxed structure and formation energy", "method": {"name": "r²SCAN", "program": "dft", "known_error": "On alloys and other crystals with few anions or none in our tests, it missed measured formation enthalpies by 0.05 eV per atom and volumes by 1.5% on average. Its competing phases and elements may have used one too. Put on one zero, their energies agreed within 0.13 meV per atom in nine of ten, but about one magnetic run in fifty ended in another state."}, "notes": ["A learned potential took the relaxation's first steps, and DFT finished it. No distortion of lower symmetry was looked for, except any that an order of spins or orbitals brings, so the crystal may be unstable against one.", "The hull is built from a list of measured and predicted phases of these elements, in the same method. Most of those were relaxed by a learned potential and then loosely by DFT, which in a few left the potential's cell as it was.", "In our tests the cohesive energies of 22 transition metals missed by 0.4 eV per atom on average, and a compound carries its elements' errors in proportion.", "The states at the Fermi level are averaged over about 0.1 eV.", "A label such as Sc1 counts that element's sites, in the structure's order.", "The formation energy is relative to hcp Sc (ferromagnetic in r²SCAN, unlike the real metal; the moments lower that metal by about 40 meV per Sc atom), hcp Zn and α-Ga.", "Our list of phases has no other structure of this formula, so none was compared."], "structure": {"cell": {"a": 6.173, "b": 4.7, "c": 8.464, "beta": 90.22}, "sites": [["Sc", "2e", 0.0171, 0.25, 0.2929], ["Sc", "2e", 0.1846, 0.25, 0.9321], ["Sc", "2e", 0.5221, 0.25, 0.2102], ["Sc", "2e", 0.696, 0.25, 0.5796], ["Zn", "2e", 0.7262, 0.25, 0.902], ["Ga", "2e", 0.2293, 0.25, 0.6016]], "relaxed_in": "r²SCAN", "before_relaxation": {"source": "a guess, made by putting other elements into another crystal's structure, and relaxing or resizing it with learned potentials", "space_group": "P2_1/m", "cell": {"a": 6.242, "b": 4.679, "c": 8.469, "beta": 91.12}, "sites": [["Sc", "2e", 0.0136, 0.25, 0.2969], ["Sc", "2e", 0.1745, 0.25, 0.931], ["Sc", "2e", 0.5209, 0.25, 0.2053], ["Sc", "2e", 0.6898, 0.25, 0.5793], ["Zn", "2e", 0.7272, 0.25, 0.9053], ["Ga", "2e", 0.2331, 0.25, 0.6027]]}}, "values": {"formation_energy_eV_per_atom": -0.414, "energy_above_hull_meV_per_atom": 6, "cohesive_energy_eV_per_atom": 3.82, "band_gap_eV": 0.0, "states_at_fermi_level_per_eV_per_atom": 0.78, "unenhanced_sommerfeld_coefficient_mJ_per_K2_per_mol_of_atoms": 1.84, "density_g_per_cm3": 4.26, "volume_Å3_per_atom": 20.46, "magnetic_order": "none", "dimensions_of_bonding": 3, "is_polar": false, "nearest_neighbours_Å": {"Sc–Zn": 2.74, "Sc–Ga": 2.81}, "neighbours": {"Sc1": "3 Ga (1 at 2.92 and 2 at 2.94 Å), 8 Sc at 3.13 to 3.27 Å and 2 Zn at 3.28 Å", "Sc2": "4 Zn (2 at 2.79, 1 at 2.84 and 1 at 3.35 Å), 1 Ga at 2.81 Å and 8 Sc at 3.14 to 3.47 Å", "Sc3": "3 Zn (1 at 2.90 and 2 at 2.96 Å), 8 Sc at 3.13 to 3.30 Å and 2 Ga at 3.22 Å", "Sc4": "1 Zn at 2.74 Å, 4 Ga (2 at 2.84, 1 at 2.89 and 1 at 3.30 Å) and 8 Sc at 3.13 to 3.63 Å", "Zn": "10 Sc at 2.74 to 3.35 Å", "Ga": "10 Sc at 2.81 to 3.30 Å"}, "shortest_distances_of_other_pairs_Å": {"Zn–Ga": 3.98}, "lowest_mixture_of_other_formulas": [{"formula": "Sc2Ga", "space_group": "P6_3/mmc", "share_of_atoms": 0.5, "formation_energy_eV_per_atom": -0.543, "structure_is_by_analogy": true}, {"formula": "Sc2Zn", "space_group": "Pnma", "share_of_atoms": 0.5, "formation_energy_eV_per_atom": -0.295, "structure_is_from": "OQMD"}], "energy_above_that_mixture_meV_per_atom": 6}, "notes_on_the_results": {"notes": ["The relaxed crystal is itself among the listed phases, one built by analogy with a form of Sc₄TcGa.", "No lower state came from starting with parallel or opposed spins."]}, "run_times": {"relaxation_and_ground_state": ["The learned potential PET-MAD, first guess at the structure, which DFT may not use (12 atoms): 10 s on 4 vCPUs (AMD EPYC).", "r²SCAN single point, 2 runs (12 atoms): 18 s (196 k-points, light settings) and 53 s (48 k-points, spin-polarised) on 4 vCPUs (AMD EPYC).", "r²SCAN single point, 19 runs (12 atoms): from 15 s to 39 s (both of those: 196 k-points, spin-polarised, light settings) on 16 vCPUs (AMD EPYC), summing to 9.0 min.", "r²SCAN relaxation (12 atoms, 144 k-points, 5 steps): 17 s on 16 vCPUs (AMD EPYC).", "r²SCAN single point with band energies (12 atoms, 196 k-points, bands at 265 k-points): 18 s on 16 vCPUs (AMD EPYC).", "Together these used 2.6 vCPU-hours."]}}